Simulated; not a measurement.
{"formula": "La2AsO2", "space_group": "I4/mmm", "property": "relaxed structure and formation energy", "method": {"name": "r²SCAN", "program": "dft", "known_error": "On oxides and halides in our tests, it missed measured formation enthalpies by 0.07 eV per atom and volumes by 1% on average. Its competing phases and elements may have used any of our builds. Put on one zero, their energies agreed within 0.13 meV per atom in nine of ten, but about one magnetic run in fifty ended in another state."}, "notes": ["A learned potential took the relaxation's first steps, and DFT finished it. No distortion of lower symmetry was looked for, except any that an order of spins or orbitals brings, so the crystal may be unstable against one.", "The hull is built from a list of measured and predicted phases of these elements, in the same method. Most of those were relaxed by a learned potential and then loosely by DFT, which in a few left the potential's cell as it was.", "The states at the Fermi level are averaged over about 0.1 eV.", "The formation energy is relative to double hcp La, black As (not its usual form) and O₂ molecules.", "Our list of phases has no other structure of this formula, so none was compared."], "values": {"formation_energy_eV_per_atom": -2.911, "energy_above_hull_meV_per_atom": 73, "cohesive_energy_eV_per_atom": 6.19, "band_gap_eV": 0.0, "states_at_fermi_level_per_eV_per_atom": 0.21, "unenhanced_sommerfeld_coefficient_mJ_per_K2_per_mol_of_atoms": 0.51, "density_g_per_cm3": 5.94, "volume_Å3_per_atom": 21.5, "magnetic_order": "none", "dimensions_of_bonding": 3, "is_polar": false, "nearest_neighbours_Å": {"La–O": 2.36, "La–As": 3.53}, "neighbours": {"La": "4 O at 2.36 Å and 4 As at 3.53 Å [LaO₄As₄ square antiprism]", "As": "8 La at 3.53 Å", "O": "4 La at 2.36 Å"}, "shortest_distances_of_other_pairs_Å": {"La–La": 3.78}, "lowest_mixture_of_other_formulas": [{"formula": "La4As3O4", "space_group": "Amm2", "share_of_atoms": 0.44, "formation_energy_eV_per_atom": -2.764, "structure_is_by_analogy": true}, {"formula": "La2O3", "space_group": "P-3m1", "share_of_atoms": 0.4, "formation_energy_eV_per_atom": -3.683, "structure_is_from": "the Materials Project"}, {"formula": "LaAs", "space_group": "Fm-3m", "share_of_atoms": 0.16, "formation_energy_eV_per_atom": -1.838, "structure_is_from": "the Materials Project"}], "energy_above_that_mixture_meV_per_atom": 73}, "structure": {"cell": {"a": 3.987, "c": 13.525}, "sites": [["La", "4e", 0, 0, 0.3429], ["As", "2a", 0, 0, 0], ["O", "4d", 0, 0.5, 0.25]], "relaxed_in": "r²SCAN", "before_relaxation": {"source": "a calculated one from the Alexandria database", "space_group": "I4/mmm", "cell": {"a": 3.997, "c": 13.562}, "sites": [["La", "4e", 0, 0, 0.3426], ["As", "2a", 0, 0, 0], ["O", "4d", 0, 0.5, 0.25]]}}, "notes_on_the_results": {"notes": ["Through its 4 As and 4 O, La shares faces with 5 La, edges with 8 La, and corners with 8 La.", "The relaxed crystal is itself among the listed phases, one built by analogy with a form of La₂BiO₂.", "Weak moments appear on a coarse mesh of k-points, but not on the finest."]}, "run_times": {"relaxation_and_ground_state": ["The learned potential PET-MAD, first guess at the structure, which DFT may not use (5 atoms): 11 s on 4 vCPUs (AMD EPYC).", "r²SCAN single point, 12 runs: from 10 s (5 atoms, 400 k-points, light settings) to 32 s (10 atoms, 196 k-points, spin-polarised, light settings) on 4 vCPUs (Intel Xeon), summing to 4.1 min.", "r²SCAN single point (10 atoms, 288 k-points, spin-polarised, light settings): 24 s on 16 vCPUs (Intel Xeon).", "r²SCAN relaxation (5 atoms, 400 k-points, spin-polarised, 6 steps): 32 s on 4 vCPUs (Intel Xeon).", "r²SCAN single point with band energies (5 atoms, 400 k-points, bands at 184 k-points): 27 s on 4 vCPUs (Intel Xeon).", "Together these used 28 vCPU-minutes."]}}